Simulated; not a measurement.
{"material": "Pd(111) on Ga₂O₃(0001) (corundum structure)", "family": "metal films on oxides and halides", "design": {"metal": "Pd(111)", "substrate": "alpha-Ga2O3(0001)"}, "interface": "Pd(111) on Ga₂O₃(0001) (corundum structure)", "metal_structure": "fcc", "model": "A clean film on a clean face, at 0 K. It is strained to a common cell with at least six of its atoms to a layer, and never to a smaller one or a multiple of that, even where the two lattices match, so it usually meets the face at many different sites. The work of adhesion is the work to part them, or twice the metal's surface energy if that is less. The contact angle follows from it by the Young–Dupré equation.", "method": "r²SCAN+rVV10 with PAW at 450 eV, in the DFT code. The learned potential PET-MAD searched for the face's reconstruction and the film's placing, and DFT relaxed the lowest that it found, with the ceramic's lower half held and the film's outer layers rigid. There is no dipole correction. Each material's crystal and surface energy, and an insulator's band edges, were calculated once beforehand, and aren't among this design's timed runs.", "check_against_measurements": {"summary": "The work of adhesion was compared with published wetting, mostly read at second hand (Harding 1970, Ogino 1973, Li 1992, Gladkikh 2015, and others). Nearly all is of liquid drops, whose works were divided by 0.78, the median ratio of the liquids' measured tensions to the calculated surface energies. On 46 pairs, changes were 0.73 J/m² off, against 0.84 for predicting none, but changes of substrate alone were no better than predicting none, and Fe, Co and Ni on silica came out about 1 J/m² too low. So the least change is supported only for a change of metal. A single contact angle, fitted to all pairs, does better, at 0.60. Pairs that reacted in the laboratory were left out, though some are allowed here, such as Ti on MgO. The angle was not scored, and the height and the barrier are unchecked. Three pairs that were found later, on Y₂O₃ and BaTiO₃, were missed by 0.4 to 0.6 J/m², and leave those figures nearly as they are. Only 16 of the listed crystals were compared, so the rest are unchecked, as are films of Sb, Bi and compounds.", "properties": {"work of adhesion": {"bar": "missed, with an error in a change of 0.73 J/m² where at most 0.45 was allowed, and 73% of signs right where 80% were needed", "least_change_taken_as_resolved": "0.8 J/m²"}}, "failed": {"a work of adhesion's change between two substrates": "an error in a change of 0.68 J/m², against a bar of 0.45 and 0.60 for predicting no change"}}, "work_of_adhesion_J_per_m2": 1.42, "work_to_part_J_per_m2": 1.42, "work_to_part_before_sides_relax_J_per_m2": 1.77, "work_to_part_by_PET_MAD_J_per_m2": 1.01, "given_back_as_sides_relax_J_per_m2": {"film": 0.06, "ceramic": 0.29}, "contact_angle_degrees": 104, "metal_surface_energy_J_per_m2": 1.89, "ceramic_surface_energy_mean_of_both_faces_J_per_m2": 1.48, "first_layer_above_highest_ceramic_atom_angstrom": 2.04, "first_layer_to_nearest_ceramic_atom": {"Pd–Ga": {"least_angstrom": 2.38, "mean_angstrom": 2.78, "film_atoms": 13, "film_atoms_near_the_least": 7, "near_means_within_angstrom": 0.35}, "Pd–O": {"least_angstrom": 2.43, "mean_angstrom": 2.72, "film_atoms": 13, "film_atoms_near_the_least": 8, "near_means_within_angstrom": 0.35}}, "in_the_top_angstrom_of_a_cell_of_the_bare_face": "2 Ga and 3 O", "area_angstrom2": 85.7, "film_principal_strains": [0.0027, 0.0027], "angle_as_laid_between_film_shortest_in_plane_bond_and_face_shortest_repeat_degrees": 13.9, "k_mesh": [3, 3, 1], "electron_barrier_with_HSE06_edges_eV": 2.38, "ceramic_HSE06_gap_on_its_mesh_eV": 4.76, "barrier_range_over_the_middle_atoms_eV": 0.2, "barrier_definition": "The bulk's HSE06 conduction edge, lined up on the electrostatic potential at the slab's middle atoms, less the slab's r²SCAN+rVV10 Fermi level. The range is the span of those atoms' line-ups. That span is between single sites of a thin, relaxed slab, and isn't the mean's error. In 173 test designs the innermost atoms alone moved the mean by at most about 0.25 eV.", "bulk_HSE06_and_r2SCAN_edges_seconds_on_16_CPUs": 32, "structure_relaxed_by_PET_MAD": {"cell_angstrom": [[9.949, 0.0, 0.0], [-4.974, 8.616, 0.0], [0.0, 0.0, 27.143]], "elements": ["Ga", "Ga", "Ga", "Ga", "O", "O", "O", "O", "O", "O", "O", "O", "O", "O", "O", "O", "Ga", "Ga", "Ga", "Ga", "Ga", "Ga", "Ga", "Ga", "O", "O", "O", "O", "O", "O", "O", "O", "O", "O", "O", "O", "Ga", "Ga", "Ga", "Ga", "Ga", "Ga", "Ga", "Ga", "O", "O", "O", "O", "O", "O", "O", "O", "O", "O", "O", "O", "Ga", "Ga", "Ga", "Ga", "Ga", "Ga", "Ga", "Ga", "O", "O", "O", "O", "O", "O", "O", "O", "O", "O", "O", "O", "Ga", "Ga", "Ga", "Ga", "Pd", "Pd", "Pd", "Pd", "Pd", "Pd", "Pd", "Pd", "Pd", "Pd", "Pd", "Pd", "Pd", "Pd", "Pd", "Pd", "Pd", "Pd", "Pd", "Pd", "Pd", "Pd", "Pd", "Pd", "Pd", "Pd", "Pd", "Pd", "Pd", "Pd", "Pd", "Pd", "Pd", "Pd", "Pd", "Pd", "Pd", "Pd", "Pd", "Pd", "Pd", "Pd", "Pd", "Pd", "Pd", "Pd", "Pd", "Pd", "Pd", "Pd", "Pd", "Pd"], "positions_angstrom": [[-0.002, 2.869, 5.5], [-2.49, 7.177, 5.5], [4.972, 2.869, 5.5], [2.485, 7.177, 5.5], [4.035, 1.371, 5.609], [1.548, 5.679, 5.609], [9.01, 1.371, 5.609], [6.523, 5.679, 5.609], [1.764, 2.808, 5.609], [-0.723, 7.116, 5.609], [6.739, 2.808, 5.609], [4.252, 7.116, 5.609], [1.656, 0.123, 5.609], [-0.831, 4.431, 5.609], [6.63, 0.123, 5.609], [4.143, 4.431, 5.609], [4.973, 8.614, 6.5], [7.46, 4.306, 6.5], [-0.002, 8.614, 6.5], [2.485, 4.306, 6.5], [2.486, 1.434, 6.855], [-0.002, 5.742, 6.855], [7.46, 1.434, 6.855], [4.973, 5.742, 6.855], [3.435, 0.001, 7.846], [0.948, 4.309, 7.846], [8.409, 0.001, 7.846], [5.922, 4.309, 7.846], [8.228, 2.973, 7.846], [5.741, 7.281, 7.846], [3.254, 2.973, 7.846], [0.767, 7.281, 7.846], [0.77, 1.33, 7.846], [-1.717, 5.638, 7.846], [5.744, 1.33, 7.846], [3.257, 5.638, 7.846], [-0.0, 2.872, 8.686], [-2.487, 7.18, 8.686], [4.974, 2.872, 8.686], [2.487, 7.18, 8.686], [0.008, -0.0, 9.268], [-2.486, 4.315, 9.268], [4.966, -0.005, 9.269], [2.489, 4.309, 9.268], [1.537, 2.872, 10.12], [-0.943, 7.163, 10.145], [6.509, 2.883, 10.118], [4.02, 7.177, 10.102], [-0.765, 4.211, 10.133], [-3.237, 8.51, 10.112], [4.216, 4.216, 10.118], [1.708, 8.498, 10.124], [-0.762, 1.547, 10.106], [-3.252, 5.856, 10.139], [4.206, 1.55, 10.102], [1.706, 5.844, 10.139], [2.503, 1.434, 11.085], [-0.005, 5.729, 11.106], [7.464, 1.438, 11.071], [4.972, 5.766, 11.087], [0.012, 2.853, 11.444], [-2.486, 7.192, 11.467], [4.976, 2.888, 11.436], [2.483, 7.182, 11.441], [0.966, 1.497, 12.374], [-1.576, 5.808, 12.427], [5.922, 1.517, 12.333], [3.427, 5.829, 12.351], [3.248, 0.059, 12.358], [0.702, 4.339, 12.412], [8.169, 0.066, 12.331], [5.671, 4.396, 12.404], [3.329, 2.748, 12.345], [0.843, 7.016, 12.441], [8.297, 2.735, 12.333], [5.806, 7.092, 12.372], [4.945, 8.641, 12.809], [7.449, 4.269, 12.775], [0.048, 8.635, 12.777], [2.502, 4.314, 12.743], [7.302, 3.061, 14.973], [10.019, 3.811, 14.809], [8.111, 5.771, 14.812], [6.147, 7.688, 14.884], [9.195, 1.133, 14.975], [12.671, 4.418, 15.112], [10.782, 6.46, 14.771], [8.778, 8.42, 14.931], [11.843, 1.781, 14.82], [5.387, 5.019, 14.798], [13.441, 7.024, 14.866], [16.51, 0.457, 14.912], [14.53, 2.42, 14.891], [7.685, 1.54, 17.217], [10.368, 2.243, 17.141], [8.465, 4.211, 17.127], [6.564, 6.154, 17.117], [4.628, 8.168, 17.151], [13.035, 2.828, 17.186], [11.101, 4.899, 17.168], [9.22, 6.859, 17.13], [12.238, 0.212, 17.156], [15.714, 3.528, 17.15], [13.855, 5.539, 17.186], [11.902, 7.504, 17.13], [14.955, 0.871, 17.152], [8.072, 0.002, 19.396], [10.751, 0.665, 19.396], [8.838, 2.653, 19.396], [6.924, 4.642, 19.396], [5.011, 6.63, 19.396], [13.43, 1.328, 19.396], [11.516, 3.316, 19.396], [9.603, 5.304, 19.396], [7.69, 7.293, 19.396], [16.108, 1.991, 19.396], [14.195, 3.979, 19.396], [12.282, 5.967, 19.396], [10.368, 7.956, 19.396], [7.307, 3.095, 21.643], [9.986, 3.758, 21.643], [8.072, 5.746, 21.643], [6.159, 7.735, 21.643], [9.22, 1.107, 21.643], [12.664, 4.421, 21.643], [10.751, 6.409, 21.643], [8.838, 8.397, 21.643], [11.899, 1.77, 21.643], [5.394, 5.084, 21.643], [13.43, 7.072, 21.643], [16.491, 0.444, 21.643], [14.578, 2.432, 21.643]]}, "structure_relaxed_by_DFT": {"cell_angstrom": [[9.949, 0.0, 0.0], [-4.974, 8.616, 0.0], [0.0, 0.0, 27.143]], "elements": ["Ga", "Ga", "Ga", "Ga", "O", "O", "O", "O", "O", "O", "O", "O", "O", "O", "O", "O", "Ga", "Ga", "Ga", "Ga", "Ga", "Ga", "Ga", "Ga", "O", "O", "O", "O", "O", "O", "O", "O", "O", "O", "O", "O", "Ga", "Ga", "Ga", "Ga", "Ga", "Ga", "Ga", "Ga", "O", "O", "O", "O", "O", "O", "O", "O", "O", "O", "O", "O", "Ga", "Ga", "Ga", "Ga", "Ga", "Ga", "Ga", "Ga", "O", "O", "O", "O", "O", "O", "O", "O", "O", "O", "O", "O", "Ga", "Ga", "Ga", "Ga", "Pd", "Pd", "Pd", "Pd", "Pd", "Pd", "Pd", "Pd", "Pd", "Pd", "Pd", "Pd", "Pd", "Pd", "Pd", "Pd", "Pd", "Pd", "Pd", "Pd", "Pd", "Pd", "Pd", "Pd", "Pd", "Pd", "Pd", "Pd", "Pd", "Pd", "Pd", "Pd", "Pd", "Pd", "Pd", "Pd", "Pd", "Pd", "Pd", "Pd", "Pd", "Pd", "Pd", "Pd", "Pd", "Pd", "Pd", "Pd", "Pd", "Pd", "Pd", "Pd"], "positions_angstrom": [[-0.002, 2.869, 5.5], [-2.49, 7.177, 5.5], [4.972, 2.869, 5.5], [2.485, 7.177, 5.5], [4.035, 1.371, 5.609], [1.548, 5.679, 5.609], [9.01, 1.371, 5.609], [6.523, 5.679, 5.609], [1.764, 2.808, 5.609], [-0.723, 7.116, 5.609], [6.739, 2.808, 5.609], [4.252, 7.116, 5.609], [1.656, 0.123, 5.609], [-0.831, 4.431, 5.609], [6.63, 0.123, 5.609], [4.143, 4.431, 5.609], [4.973, 8.614, 6.5], [7.46, 4.306, 6.5], [-0.002, 8.614, 6.5], [2.485, 4.306, 6.5], [2.486, 1.434, 6.855], [-0.002, 5.742, 6.855], [7.46, 1.434, 6.855], [4.973, 5.742, 6.855], [3.435, 0.001, 7.846], [0.948, 4.309, 7.846], [8.409, 0.001, 7.846], [5.922, 4.309, 7.846], [8.228, 2.973, 7.846], [5.741, 7.281, 7.846], [3.254, 2.973, 7.846], [0.767, 7.281, 7.846], [0.77, 1.33, 7.846], [-1.717, 5.638, 7.846], [5.744, 1.33, 7.846], [3.257, 5.638, 7.846], [0.0, 2.872, 8.686], [-2.487, 7.18, 8.686], [4.974, 2.872, 8.686], [2.487, 7.18, 8.686], [0.006, -0.002, 9.263], [-2.485, 4.313, 9.265], [4.968, -0.003, 9.264], [2.489, 4.308, 9.261], [1.54, 2.868, 10.108], [-0.946, 7.16, 10.112], [6.507, 2.875, 10.098], [4.018, 7.17, 10.084], [-0.758, 4.209, 10.104], [-3.238, 8.514, 10.092], [4.214, 4.217, 10.105], [1.715, 8.502, 10.102], [-0.766, 1.546, 10.091], [-3.258, 5.857, 10.111], [4.203, 1.554, 10.082], [1.704, 5.841, 10.122], [2.504, 1.43, 11.066], [-0.011, 5.731, 11.083], [7.463, 1.436, 11.062], [4.973, 5.766, 11.07], [0.006, 2.852, 11.423], [-2.485, 7.19, 11.439], [4.979, 2.884, 11.418], [2.482, 7.182, 11.421], [0.963, 1.496, 12.343], [-1.576, 5.798, 12.365], [5.912, 1.503, 12.304], [3.423, 5.827, 12.333], [3.252, 0.06, 12.308], [0.7, 4.34, 12.377], [8.184, 0.062, 12.298], [5.679, 4.395, 12.356], [3.33, 2.749, 12.324], [0.833, 7.024, 12.38], [8.288, 2.748, 12.293], [5.802, 7.095, 12.327], [4.954, 8.639, 12.82], [7.448, 4.277, 12.792], [0.035, 8.626, 12.798], [2.493, 4.31, 12.727], [7.303, 3.06, 14.958], [10.019, 3.8, 14.76], [8.111, 5.769, 14.803], [6.144, 7.682, 14.868], [9.195, 1.126, 14.958], [12.667, 4.414, 15.092], [10.77, 6.45, 14.744], [8.776, 8.424, 14.935], [11.845, 1.769, 14.759], [5.388, 5.026, 14.757], [13.434, 7.02, 14.805], [16.508, 0.457, 14.878], [14.528, 2.423, 14.824], [7.677, 1.538, 17.187], [10.372, 2.25, 17.104], [8.462, 4.208, 17.095], [6.558, 6.156, 17.09], [4.622, 8.166, 17.116], [13.036, 2.815, 17.142], [11.092, 4.898, 17.13], [9.221, 6.854, 17.108], [12.234, 0.222, 17.127], [15.696, 3.529, 17.114], [13.861, 5.543, 17.146], [11.906, 7.498, 17.094], [14.959, 0.878, 17.119], [8.068, -0.001, 19.35], [10.747, 0.662, 19.35], [8.834, 2.65, 19.35], [6.921, 4.638, 19.35], [5.007, 6.627, 19.35], [13.426, 1.325, 19.35], [11.512, 3.313, 19.35], [9.599, 5.301, 19.35], [7.686, 7.29, 19.35], [16.104, 1.987, 19.35], [14.191, 3.976, 19.35], [12.278, 5.964, 19.35], [10.364, 7.952, 19.35], [7.303, 3.092, 21.597], [9.982, 3.755, 21.597], [8.068, 5.743, 21.597], [6.155, 7.731, 21.597], [9.216, 1.104, 21.597], [12.66, 4.418, 21.597], [10.747, 6.406, 21.597], [8.834, 8.394, 21.597], [11.895, 1.766, 21.597], [5.39, 5.08, 21.597], [13.426, 7.069, 21.597], [16.487, 0.441, 21.597], [14.574, 2.429, 21.597]]}, "notes_on_the_results": {"warnings": ["The ceramic's top, from which the height is taken, is at its highest Ga, and 0.38 Å above the bare face's. Of the atoms in its outer 1 Å, 4 of 8 Ga have risen by 0.29 to 0.38 Å. The rest have kept their heights within 0.1 Å."]}, "run_times": ["search of a film's placings with PET-MAD (132 atoms): 44 s on 16 vCPUs (AMD EPYC).", "r²SCAN+rVV10 relaxation of a slab, 5 runs (52 to 132 atoms): 48 to 415 s each on 16 vCPUs (AMD EPYC).", "r²SCAN+rVV10 levels of a slab (132 atoms): 147 s on 16 vCPUs (AMD EPYC)."]}